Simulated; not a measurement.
{"formula": "Cr3Al", "space_group": "Immm", "property": "band gap", "method": {"name": "HSE06, without phonons or spin–orbit coupling", "program": "dft", "known_error": "In our tests HSE06 closed several narrow gaps, of up to 0.3 eV, and an optical one of 0.75 eV. A zero can also be false where the real crystal has a lower symmetry."}, "notes": ["The remaining notes are on the crystal's structure and ground state.", "r²SCAN can choose the wrong magnetic order, or give one to a crystal that really has none."], "caution": "Some of these results are doubtful; see the notes after them.", "structure": {"cell": {"a": 3.011, "b": 4.213, "c": 8.394}, "sites": [["Cr", "2a", 0, 0, 0], ["Cr", "4j", 0.5, 0, 0.2414], ["Al", "2c", 0.5, 0.5, 0]], "relaxed_in": "r²SCAN", "starting_structure": "a calculated one from the Alexandria database"}, "values": {"band_gap_eV": 0.0}, "ground_state": {"method": "r²SCAN", "program": "dft", "energy_above_hull_meV_per_atom": 0, "band_gap_eV": 0.3, "magnetic_order": "antiferromagnetic"}, "notes_on_the_results": {"notes": ["HSE06's gap comes out well under the semilocal one, so its electrons may have settled in another state.", "The valence and conduction bands overlap, by at least 0.15 eV."]}, "run_times": {"this_property": ["HSE06 single point with band energies (8 atoms, 64 k-points, bands at 5 k-points, spin-polarised): 23 s on 16 vCPUs (Intel Xeon).", "HSE06 single point (8 atoms, 64 k-points, spin-polarised): 16 s on 16 vCPUs (Intel Xeon).", "Together these used 10 vCPU-minutes."]}}